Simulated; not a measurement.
{"step": "Al(C2H5)2(acac)* → Al(C2H5)2* + acac*", "abbreviations": {"acac": "acetylacetonate, C5H7O2"}, "face": "CoAl(110)", "about": "Part of a network of reactions for the thermal atomic layer deposition of CoAl on itself. The slab was cut from the crystal at rev-vdW-DF2's lattice (a = 2.839 Å), and is 6.2 Å thick, with its lowest 50% of atoms held and Al and Co outermost. It's the face that NiAl and RhAl have lowest in rev-vdW-DF2, and its surface energy is 5% above that of CoAl's own lowest, (210), at the middle of the film's range of chemical potentials. In rev-vdW-DF2's tests of this slab with Cl, CO and an adatom, a finer k-mesh than the energies' moved an energy of adsorption by up to 0.02 eV (0.8%), a wider cell (where the site was the same) by 0.006 eV (0.3%), and more held layers by 0.04 eV (1.9%), where the percentages are of those energies' mean size. The clean slab has no moment in rev-vdW-DF2, but r²SCAN+rVV10 has a magnetic state that is 41 meV an atom lower, which isn't used.", "method": "Plane-wave PAW DFT in our DFT code. rev-vdW-DF2 made the structures and vibrations, from starts that learned potentials proposed, and r²SCAN+rVV10, optB88-vdW and RPBE are single points on those structures. optB88-vdW is close kin to rev-vdW-DF2, so their agreement shows little, and RPBE has no dispersion, so it binds large fragments too weakly. A star marks what is adsorbed. Each fragment is alone in its cell on a clean face, where a film that grows is crowded and rough. Energies are electronic, with no zero-point energy unless they say so. The slab is Al56Co56, with its lowest 56 atoms held, in a cell of 1.60 nm² by 25 Å, with a dipole correction. Its k-mesh is 2×2 shifted for structures and 2×2 shifted for energies, which are extrapolated from a Gaussian smearing of 0.2 eV. Each energy had a search for lower electronic states. rev-vdW-DF2's also tested for a magnet, and the other methods have spin only where it found one. Wavenumbers are with the slab held still, so by the reduced mass the stretch of a bond to one of its atoms is too low, by up to about half where that atom is much the lighter. Reactants and products are each at their lowest found, and apart, from runs that aren't among those timed here. Free molecules and solids were relaxed in rev-vdW-DF2 too, in cells and meshes of their own, and each method has one cutoff for them and the slab. Atoms count as bonded within 1.22 times the sum of their covalent radii plus 0.1 Å, and hollows of different stacking aren't told apart.", "search": "The learned potential PET-MAD began 64 scans, and refined the lowest, which it also tried at 24 other places. Another learned potential climbed from 32 copies of the lowest tops. DFT tried 1 of the lowest paths, and a lower one may exist. Moves between sites and conformers are taken to be faster than the step. One calculator jumped between all these structures, which is the likely cause of any warning on its trajectory's energy.", "known_errors": ["Against 15 barriers of small molecules on Ru, Rh, Ir and NiAl, derived from measurements (three are those of functionals that match molecular beams, one of them RPBE), the mean absolute error was 0.41 eV (46% of the mean size) in rev-vdW-DF2, 0.50 (55%) in r²SCAN+rVV10, 0.35 (39%) in optB88-vdW and 0.16 (18%) in RPBE. On average rev-vdW-DF2 put the 7 from the gas 0.56 eV (77%) too low, the 5 splittings on the surface 0.29 eV (31%) too low and the 3 recombinations 0.28 eV (22%) too high. In rev-vdW-DF2, 29 differences between them of over 0.2 eV (0.87 on average) were 58% off, and 86% had the right sign. So rev-vdW-DF2 missed our pass mark (0.2 eV and 25%, with differences under 50% off and 85% right in sign). RPBE met it. Trends between faces are barely tested. No measured case had a halogen, a precursor or a large ligand, or was on Mo or a silicide.", "In all 26 whole reactions that were checked against tabulated enthalpies (of metal halides, carbonyls and RuO₄), all four methods put the way from the gaseous precursor to the film too far uphill, by a mean 1.6 to 1.9 eV a molecule (47% to 57% of the mean size). Their spread doesn't show this error, and how it's shared among the steps is unknown.", "A random 162 steps were searched again on PET-MAD alone, about three times as hard and from another seed. In rev-vdW-DF2 its top was over 0.1 eV lower (about 14% of a typical barrier) in 24, and that much higher in 11. Only 10 of the lower ones were converged saddles that lead to the products, and those were at most 0.5 eV lower.", "As a test of the program alone, VASP made r²SCAN+rVV10 single points on the same structures for 1099 steps of smaller fragments without spin. Its barriers differed from our DFT code's by a mean 0.004 eV (0.6% of their mean size), and by at most 0.03."], "outcome": "The top is a saddle that was converged on DFT's forces, with a negative curvature along its mode. DFT relaxations from its two sides gave the structures before and after it. Those could stop at 0.05 eV/Å, so either may be a shelf and no true minimum. It's the highest point of a path of several stages, not all of which DFT followed. The reactants are still whole on both sides of this saddle, so it only changes how they're bound. A further search went on from there towards the products, and its top lies 0.28 eV lower in rev-vdW-DF2.", "top_above_the_reactants_eV": {"rev-vdW-DF2": 1.04, "r²SCAN+rVV10": 1.14, "optB88-vdW": 0.97, "RPBE": 0.88, "range": "0.26 eV, 26% of their mean size (0.17 eV without RPBE)"}, "top_above_the_free_molecule_eV": {"rev-vdW-DF2": -0.99, "r²SCAN+rVV10": -1.33, "optB88-vdW": -0.91, "RPBE": 1.58, "range": "2.91 eV, 242% of their mean size (0.42 eV without RPBE)", "signs": "differ, but only by RPBE's"}, "reaction_energy_eV": {"rev-vdW-DF2": 0.45, "r²SCAN+rVV10": 0.42, "optB88-vdW": 0.53, "RPBE": 0.16, "range": "0.37 eV, 95% of their mean size (0.11 eV without RPBE)", "signs": "agree"}, "rates": {"about": "By transition-state theory, at kT/h over the highest in free energy of the top and the two sides, with no tunnelling, diffusion or count of equivalent paths. Where two fragments meet, a constant is per site, and is to be multiplied by both coverages. The adsorbate's atoms vibrate harmonically on a rigid slab, with imaginary modes and those under 50 cm⁻¹ raised to that, which understates the entropy of what is loosely bound.", "°C": [200, 300, 400], "forward": {"rev-vdW-DF2_zero_point_change_to_the_top_eV": -0.03, "rev-vdW-DF2_prefactor_over_the_top_at_300_°C_per_s": "1.3e+13", "log10_rate_constant_per_s": {"rev-vdW-DF2": [2.3, 4.2, 5.5], "r²SCAN+rVV10": [1.2, 3.3, 4.8], "optB88-vdW": [3.0, 4.8, 6.1], "RPBE": [4.0, 5.6, 6.7], "range": [2.8, 2.3, 1.9], "range_without_RPBE": [1.8, 1.5, 1.3]}}, "backward": {"rev-vdW-DF2_zero_point_change_to_the_top_eV": 0.01, "rev-vdW-DF2_prefactor_over_the_top_at_300_°C_per_s": "2.4e+12", "log10_rate_constant_per_s": {"rev-vdW-DF2": [6.0, 7.1, 7.9], "r²SCAN+rVV10": [4.6, 6.0, 6.9], "optB88-vdW": [7.6, 8.4, 9.0], "RPBE": [4.7, 6.0, 6.9], "range": [3.0, 2.4, 2.1], "range_without_RPBE": [3.0, 2.4, 2.1]}}, "from_the_gas": {"about": "Of an ideal gas that is trapped at every collision, and then either leaves or takes this step, on 15 sites a nm².", "collisions_per_site_and_s_at_10_Pa": [5900.0, 5400.0, 5000.0], "log10_chance_per_collision": {"rev-vdW-DF2": [0.0, -0.1, -0.7], "r²SCAN+rVV10": [0.0, 0.0, 0.0], "optB88-vdW": [0.0, -0.3, -1.2], "RPBE": [-24.9, -21.9, -19.8], "range": [24.9, 21.9, 19.8], "range_without_RPBE": [0.0, 0.3, 1.2]}}}, "in_rev-vdW-DF2": {"apart": {"Al(C2H5)2(acac)*": "Al to 2 Al and 2 Co; C to 1 Co (×4); O to 2 Al and 1 Co; O to 1 Al", "Al(C2H5)2*": "Al to 2 Al and 2 Co; C to 1 Co", "acac*": "C to 1 Co (×2); O to 1 Al and 1 Co (×2); C to 1 Al and 1 Co"}, "along_the_path": {"before": {"eV_against_the_top_on_the_structures_mesh": -0.37, "parting_Al1–O29_Å": 1.86, "bonded": "Al to 2 Al and 1 Co; C to 1 Al and 1 Co; H to 1 Al; C to 1 Co (×3); O to 1 Co; O to 1 Al"}, "top": {"eV_against_the_top_on_the_structures_mesh": 0.0, "parting_Al1–O29_Å": 1.9, "bonded": "Al to 2 Al and 1 Co; C to 1 Co (×3); O to 1 Al and 1 Co; O to 1 Al"}, "after": {"eV_against_the_top_on_the_structures_mesh": -0.41, "parting_Al1–O29_Å": 1.97, "bonded": "Al to 2 Al and 2 Co; C to 1 Co (×3); O to 2 Al and 1 Co; O to 1 Al"}}, "at_the_top": {"bonds_to_the_slab_Å": {"Al1–Co(s)": [2.56], "Al1–Al(s)": [2.78, 2.98], "C20–Co(s)": [1.99], "O21–Co(s)": [1.97], "O21–Al(s)": [2.14], "C22–Co(s)": [2.15], "C24–Co(s)": [2.06], "O29–Al(s)": [1.92]}, "own_bonds_Å": {"Al1–C2": 1.99, "C2–C5": 1.54, "Al1–C9": 2.08, "C9–C12": 1.52, "C16–C20": 1.51, "Al1–O21": 2.22, "C20–O21": 1.38, "C20–C22": 1.48, "C22–C24": 1.44, "C24–C25": 1.51, "Al1–O29": 1.9, "C24–O29": 1.43}, "bader_charge_e": -1.09, "bader_charges_e": {"Al1": 2.2, "C2": -0.62, "C5": 0.03, "C9": -0.55, "C12": 0.03, "C16": 0.01, "C20": 0.41, "O21": -1.27, "C22": -0.19, "C24": 0.3, "C25": 0.04, "O29": -1.4}, "work_function_eV": {"clean": 5.01, "with_it": 4.38}, "d_band_centre_of_the_bonded_atoms_when_clean_eV": -0.72, "largest_move_of_a_slab_atom_Å": 0.25, "wavenumbers_cm-1": "70i 49 61 73 77 88 113 136 148 160 178 183 198 220 224 235 249 260 265 278 287 322 345 387 407 420 432 463 502 532 549 578 631 652 770 789 841 878 901 917 923 934 979 983 989 999 1018 1051 1108 1147 1169 1174 1196 1211 1214 1347 1354 1357 1361 1373 1380 1401 1411 1415 1421 1427 1432 1435 1444 1453 2828 2899 2899 2901 2909 2910 2914 2936 2947 2966 2972 2977 2978 2993 3007 3011 3024", "structure_Å": "Al1 0.00 0.00 2.24; C2 1.02 0.05 3.94; H3 1.17 -0.99 4.28; H4 0.39 0.52 4.72; C5 2.38 0.77 3.90; H6 3.07 0.31 3.17; H7 2.89 0.77 4.88; H8 2.27 1.83 3.60; C9 -1.62 1.24 2.67; H10 -1.83 0.47 3.45; H11 -2.58 1.29 2.13; C12 -1.27 2.57 3.31; H13 -1.99 2.84 4.10; H14 -1.28 3.39 2.57; H15 -0.26 2.57 3.77; C16 3.00 -2.85 2.79; H17 3.34 -3.90 2.74; H18 3.85 -2.19 2.59; H19 2.65 -2.65 3.82; C20 1.88 -2.59 1.82; O21 1.66 -1.27 1.50; C22 0.69 -3.48 1.89; H23 0.88 -4.40 2.46; C24 -0.68 -3.02 1.90; C25 -1.63 -3.61 2.91; H26 -1.41 -3.18 3.91; H27 -1.53 -4.70 2.96; H28 -2.68 -3.36 2.67; O29 -0.89 -1.61 1.76; Al(s) 1.93 0.21 -0.02; Al(s) -0.51 -1.41 -0.11; Co(s) -0.39 1.01 -0.09; Co(s) 2.00 -2.31 -0.15; Co(s) -0.35 -3.88 0.05"}}, "notes": ["Whatever has over nine atoms other than H is in a wider cell than the rest. Each energy is taken against its own cell's clean slab.", "In RPBE the reactant lies above the free molecule at this structure, so that method's rates here mean little.", "No barrier was sought between the gas and its adsorbed state."], "doubts": ["Some of these results are doubtful; see the notes after them."], "notes_on_the_results": {"doubts": ["Al(C2H5)2(acac)* had the program's warning on its electronic state: unconfirmed nonmagnetic state.", "The top had the program's warning on its electronic state: unconfirmed nonmagnetic state."]}, "run_times": ["a search for a fragment's poses with the learned potential PET-MAD (141 atoms): 1,180 s on 16 vCPUs (Intel Xeon).", "a search for a step's saddles with the learned potential PET-MAD, 2 runs (141 atoms): 1,334 to 7,255 s each on 16 vCPUs (AMD EPYC, Intel Xeon).", "rev-vdW-DF2 search for a saddle and its ends in our DFT code, with the learned potential PET-MAD choosing the steps, 2 runs (141 atoms): 1,472 to 2,588 s each on 16 vCPUs (Intel Xeon).", "rev-vdW-DF2 relaxation of a slab in our DFT code (112 atoms): 90 s on 16 vCPUs (AMD EPYC).", "rev-vdW-DF2 single point on a slab in our DFT code, with a search for lower electronic states, 3 runs (112 to 141 atoms): 39 to 1,887 s each on 16 vCPUs (AMD EPYC).", "r²SCAN+rVV10 single point on a slab in our DFT code, with a search for lower electronic states, 2 runs (112 to 141 atoms): 162 to 229 s each on 16 vCPUs (AMD EPYC).", "optB88-vdW single point on a slab in our DFT code, with a search for lower electronic states, 2 runs (112 to 141 atoms): 59 to 107 s each on 16 vCPUs (AMD EPYC, Intel Xeon).", "RPBE single point on a slab in our DFT code, with a search for lower electronic states, 2 runs (112 to 141 atoms): 29 to 37 s each on 16 vCPUs (AMD EPYC).", "searches for saddles and their ends with a learned potential, and not DFT (141 atoms): 28 s on one shared H100.", "rev-vdW-DF2 force constants of an adsorbate by finite differences in our DFT code, 5 runs (141 atoms): 912 to 1,765 s each on 16 vCPUs (AMD EPYC, Intel Xeon)."]}